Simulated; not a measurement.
{"formula": "Na2HfWO6", "space_group": "R-3", "property": "Bader charges", "method": {"name": "r²SCAN, with Bader's analysis of the density", "program": "our DFT code", "known_error": "In our tests on over 100 crystals, our DFT code's and VASP's mean charges of an element differed by 0.01 e in the median, and by about 0.3 e at most, in perchlorates, where our DFT code's match a calculation with all the electrons."}, "notes": ["A Bader charge is not an oxidation state: in a salt it's usually smaller, and in an alloy it also counts how the atoms share the space.", "Our own script averages the atoms' charges, and gives any maximum of the density on a bond between two like atoms of a non-metal or metalloid to those atoms.", "The values leave out spin–orbit coupling.", "The remaining notes are on the crystal's structure and ground state.", "The gap in r²SCAN is typically 20 to 30% too narrow, by our tests.", "With spin–orbit coupling a gap in r²SCAN is usually too narrow, so it needn't be nearer the real one than the gap without."], "values": {"mean_charges_e": {"Na": 0.89, "Hf": 2.73, "W": 3.2, "O": -1.29}, "mean_basin_volumes_Å3": {"Na": 8.2, "Hf": 9.9, "W": 8.5, "O": 14.1}}, "structure": {"cell": {"a": 5.514, "c": 13.636}, "sites": [["Na", "6c", 0, 0, 0.2514], ["Hf", "3a", 0, 0, 0], ["W", "3b", 0, 0, 0.5], ["O", "18f", 0.0144, 0.4386, 0.2472]], "relaxed_in": "r²SCAN", "starting_structure": "a calculated one, made by putting other elements into a structure from the Materials Project or the Crystallography Open Database and relaxing it with the learned potential PET-OMat"}, "ground_state": {"method": "r²SCAN", "program": "our DFT code", "energy_above_hull_meV_per_atom": 34, "magnetic_order": "none"}, "run_times": {"this_property": ["Our DFT code, r²SCAN single point with Bader charges (10 atoms, 7×7×7 k-mesh): 14 s on 4 vCPUs (Intel Xeon)."]}}